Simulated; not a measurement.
{"series": "H in the O vacancy + H on a nearby anion → the vacancy + H₂, in a cell of charge +2, at the vacancy that O213 leaves in a stack of amorphous HfO₂ on amorphous InGa₃Zn₂O₈, and in stacks made from the same glass, by the channel's share of In among In and Ga", "what_changes": "the channel's share of In among In and Ga, and with it the glass's own bonds and built-in field, as it rearranged when its cations were replaced. So a change between members is partly an accident of this small cell, and needn't have the sign of the mean over a film", "about": "These values are gathered from the members' own records, and the series may have further members that aren't given here. A pair of members is compared in the methods that have both. The methods disagree on it if two put it in opposite orders, each by more than any stated margin, and it's otherwise too close to tell if one is within that margin. Signs are counted likewise. A percentage is null where the mean size is within the margin. Agreement between methods doesn't show that they're right.", "quantities": [{"quantity": "the barrier from the start, in eV", "methods_and_checks": ["Plane-wave PAW DFT, with waves that fade out about a cutoff of 510 eV and end at 561, the one k-point (¼, ¼, ¼) and 0.01 eV of Gaussian smearing. A learned potential proposed each route, and r²SCAN and HSE06 each relaxed its ends and its elastic band, unless a member's note says otherwise. The other hybrids are single points on HSE06's path, and the other functionals on r²SCAN's. Each member has its own lowest route, so the partner atoms can differ, as well as what the series changes. A route has a start and an end. Each is this route's own local minimum, with the reactants or the products side by side, and their lowest form can lie well under it. Against 10 measured activation energies of H₂'s reaction with dangling bonds and of the H's loss, with zero-point terms, HSE06 was 0.35 eV off on average (16% of their size). That missed our marks, but beat predicting no change between like cases. The others' mean misses were: HISS 0.36 eV (17%), r²SCAN 0.39 eV (18%). At the Si and Ge of a channel, its barriers counted from H₂ in the gas were on average 0.33 eV too low (21%), and its energies to free an H atom 0.48 eV too high (18%). Some of the measured barriers count from H₂ dissolved in the oxide, which could move that first error by 0.1 eV (6%) either way. Those are all in Si, SiGe, SiC or SiO₂, and no other material's, passivant's or step's energy was checked."], "members": [{"member": "25%: a vacancy of O, with amorphous InGa₃Zn₂O₈", "HSE06": 0.77, "HISS": 0.76, "r²SCAN": 0.74}, {"member": "50%: a vacancy of O, with amorphous InGaZnO₄", "note": "The two paths differ in whether Hf172–O242 changes, so some of the functionals' spread may come from that.", "HSE06": 2.21, "HISS": 2.35, "r²SCAN": 2.11}, {"member": "75%: a vacancy of O, with amorphous In₃GaZn₂O₈", "note": "In HSE06 and r²SCAN the end's H₂ is stretched, so it is bound to the site and not free. In HSE06 the end lies under 0.03 eV below the top, and so is hardly a minimum. The two paths differ in whether Zn42–O218 changes, so some of the functionals' spread may come from that.", "HSE06": 2.57, "HISS": 2.74, "r²SCAN": 2.41}], "agreement": {"margin": 0.05, "all methods": {"on_each_member's_sign": {"agree": 3, "disagree": 0}, "on_each_pair's_order": {"agree": 3, "disagree": 0}}, "HISS against HSE06": {"on_each_member's_sign": {"agree": 3, "disagree": 0}, "on_each_pair's_order": {"agree": 3, "disagree": 0}, "mean_difference": 0.1, "mean_absolute_difference_as_percent_of_the_mean_size": 5.8, "mean_absolute_difference_in_changes_between_members_as_percent_of_their_mean_size": 10.0}, "r²SCAN against HSE06": {"on_each_member's_sign": {"agree": 3, "disagree": 0}, "on_each_pair's_order": {"agree": 3, "disagree": 0}, "mean_difference": -0.0967, "mean_absolute_difference_as_percent_of_the_mean_size": 5.2, "mean_absolute_difference_in_changes_between_members_as_percent_of_their_mean_size": 7.2}}}, {"quantity": "the reverse barrier, in eV", "methods_and_checks": ["Plane-wave PAW DFT, with waves that fade out about a cutoff of 510 eV and end at 561, the one k-point (¼, ¼, ¼) and 0.01 eV of Gaussian smearing. A learned potential proposed each route, and r²SCAN and HSE06 each relaxed its ends and its elastic band, unless a member's note says otherwise. The other hybrids are single points on HSE06's path, and the other functionals on r²SCAN's. Each member has its own lowest route, so the partner atoms can differ, as well as what the series changes. A route has a start and an end. Each is this route's own local minimum, with the reactants or the products side by side, and their lowest form can lie well under it. Against 10 measured activation energies of H₂'s reaction with dangling bonds and of the H's loss, with zero-point terms, HSE06 was 0.35 eV off on average (16% of their size). That missed our marks, but beat predicting no change between like cases. The others' mean misses were: HISS 0.36 eV (17%), r²SCAN 0.39 eV (18%). At the Si and Ge of a channel, its barriers counted from H₂ in the gas were on average 0.33 eV too low (21%), and its energies to free an H atom 0.48 eV too high (18%). Some of the measured barriers count from H₂ dissolved in the oxide, which could move that first error by 0.1 eV (6%) either way. Those are all in Si, SiGe, SiC or SiO₂, and no other material's, passivant's or step's energy was checked."], "members": [{"member": "25%: a vacancy of O, with amorphous InGa₃Zn₂O₈", "HSE06": 0.67, "HISS": 0.72, "r²SCAN": 0.73}, {"member": "50%: a vacancy of O, with amorphous InGaZnO₄", "note": "The two paths differ in whether Hf172–O242 changes, so some of the functionals' spread may come from that.", "HSE06": 0.6, "HISS": 0.73, "r²SCAN": 0.55}, {"member": "75%: a vacancy of O, with amorphous In₃GaZn₂O₈", "note": "In HSE06 and r²SCAN the end's H₂ is stretched, so it is bound to the site and not free. In HSE06 the end lies under 0.03 eV below the top, and so is hardly a minimum. The two paths differ in whether Zn42–O218 changes, so some of the functionals' spread may come from that.", "HSE06": 0.03, "HISS": 0.04, "r²SCAN": 0.04}], "agreement": {"margin": 0.05, "all methods": {"on_each_member's_sign": {"agree": 2, "disagree": 0, "too_close_to_tell": 1}, "on_each_pair's_order": {"agree": 2, "disagree": 0, "too_close_to_tell": 1}}, "HISS against HSE06": {"on_each_member's_sign": {"agree": 2, "disagree": 0, "too_close_to_tell": 1}, "on_each_pair's_order": {"agree": 2, "disagree": 0, "too_close_to_tell": 1}, "mean_difference": 0.0633, "mean_absolute_difference_as_percent_of_the_mean_size": 14.6, "mean_absolute_difference_in_changes_between_members_as_percent_of_their_mean_size": 18.8}, "r²SCAN against HSE06": {"on_each_member's_sign": {"agree": 2, "disagree": 0, "too_close_to_tell": 1}, "on_each_pair's_order": {"agree": 3, "disagree": 0}, "mean_difference": 0.00667, "mean_absolute_difference_as_percent_of_the_mean_size": 9.2, "mean_absolute_difference_in_changes_between_members_as_percent_of_their_mean_size": 17.2}}}, {"quantity": "the reaction energy, in eV", "methods_and_checks": ["Plane-wave PAW DFT, with waves that fade out about a cutoff of 510 eV and end at 561, the one k-point (¼, ¼, ¼) and 0.01 eV of Gaussian smearing. A learned potential proposed each route, and r²SCAN and HSE06 each relaxed its ends and its elastic band, unless a member's note says otherwise. The other hybrids are single points on HSE06's path, and the other functionals on r²SCAN's. Each member has its own lowest route, so the partner atoms can differ, as well as what the series changes. A route has a start and an end. Each is this route's own local minimum, with the reactants or the products side by side, and their lowest form can lie well under it. Against 10 measured activation energies of H₂'s reaction with dangling bonds and of the H's loss, with zero-point terms, HSE06 was 0.35 eV off on average (16% of their size). That missed our marks, but beat predicting no change between like cases. The others' mean misses were: HISS 0.36 eV (17%), r²SCAN 0.39 eV (18%). At the Si and Ge of a channel, its barriers counted from H₂ in the gas were on average 0.33 eV too low (21%), and its energies to free an H atom 0.48 eV too high (18%). Some of the measured barriers count from H₂ dissolved in the oxide, which could move that first error by 0.1 eV (6%) either way. Those are all in Si, SiGe, SiC or SiO₂, and no other material's, passivant's or step's energy was checked."], "members": [{"member": "25%: a vacancy of O, with amorphous InGa₃Zn₂O₈", "HSE06": 0.1, "HISS": 0.03, "r²SCAN": 0.01}, {"member": "50%: a vacancy of O, with amorphous InGaZnO₄", "note": "The two paths differ in whether Hf172–O242 changes, so some of the functionals' spread may come from that.", "HSE06": 1.61, "HISS": 1.63, "r²SCAN": 1.56}, {"member": "75%: a vacancy of O, with amorphous In₃GaZn₂O₈", "note": "In HSE06 and r²SCAN the end's H₂ is stretched, so it is bound to the site and not free. In HSE06 the end lies under 0.03 eV below the top, and so is hardly a minimum. The two paths differ in whether Zn42–O218 changes, so some of the functionals' spread may come from that.", "HSE06": 2.54, "HISS": 2.7, "r²SCAN": 2.37}], "agreement": {"margin": 0.05, "all methods": {"on_each_member's_sign": {"agree": 2, "disagree": 0, "too_close_to_tell": 1}, "on_each_pair's_order": {"agree": 3, "disagree": 0}}, "HISS against HSE06": {"on_each_member's_sign": {"agree": 2, "disagree": 0, "too_close_to_tell": 1}, "on_each_pair's_order": {"agree": 3, "disagree": 0}, "mean_difference": 0.0367, "mean_absolute_difference_as_percent_of_the_mean_size": 5.9, "mean_absolute_difference_in_changes_between_members_as_percent_of_their_mean_size": 9.4}, "r²SCAN against HSE06": {"on_each_member's_sign": {"agree": 2, "disagree": 0, "too_close_to_tell": 1}, "on_each_pair's_order": {"agree": 3, "disagree": 0}, "mean_difference": -0.103, "mean_absolute_difference_as_percent_of_the_mean_size": 7.3, "mean_absolute_difference_in_changes_between_members_as_percent_of_their_mean_size": 4.9}}}]}